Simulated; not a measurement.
{"formula": "Tm2S3", "space_group": "P2_1/m", "property": "band gap", "method": {"name": "HSE06, without phonons or spin–orbit coupling", "program": "our DFT code", "known_error": "In our tests on six semiconductors with 4f electrons in the core, HSE06's gap was narrower than the measured one, mostly an edge of absorption, by 0.35 eV on average and by up to 0.6."}, "notes": ["Real 4f levels can lie within the gap, and absorb light below it.", "The remaining notes are on the crystal's structure and ground state.", "A real form can lie above another if it is made at high pressure or temperature. DFT can also misrank two forms, as r²SCAN puts rutile above anatase, and hcp Co above bcc.", "Tm is calculated as trivalent, with its 4f electrons held in the core, so their moment and levels are left out. Its PAW file is pslibrary's, regenerated with an added f projector that was set by agreement with VASP.", "Tm's empty 4f level may really lie below the conduction band, and narrow the gap."], "caution": "The crystal's structure or ground state is in some doubt; see the notes after the results.", "values": {"band_gap_eV": 1.98, "gap_type": "direct", "valence_top_at": "Γ", "conduction_bottom_at": "Γ", "least_direct_gap_eV": 1.98}, "measured": ["Measured on Tm2S3 (cubic): band gap 2.43 eV."], "structure": {"cell": {"a": 10.863, "b": 3.871, "c": 11.111, "beta": 108.89}, "sites": [["Tm", "2e", 0.0436, 0.25, 0.1903], ["Tm", "2e", 0.161, 0.25, 0.5835], ["Tm", "2e", 0.4325, 0.25, 0.3318], ["Tm", "2e", 0.6827, 0.25, 0.0031], ["S", "2e", 0.1103, 0.25, 0.9626], ["S", "2e", 0.3976, 0.25, 0.5633], ["S", "2e", 0.477, 0.25, 0.1133], ["S", "2e", 0.7455, 0.25, 0.7766], ["S", "2e", 0.8084, 0.25, 0.2507], ["S", "2e", 0.919, 0.25, 0.5983]], "relaxed_in": "r²SCAN", "starting_structure": "a measured one from the Crystallography Open Database"}, "ground_state": {"method": "r²SCAN", "program": "our DFT code", "energy_above_hull_meV_per_atom": 20, "band_gap_eV": 1.5, "magnetic_order_without_4f_moments": "none"}, "notes_on_the_results": {"notes": ["The remaining notes are on the crystal's structure and ground state.", "The crystal lies 20 meV per atom above another structure of this formula, a measured one (COD 1537163) in space group Ia-3."]}, "run_times": {"this_property": ["Our DFT code, HSE06 single point with band energies (20 atoms, 48 k-points, bands at 2 k-points): 4.3 min on 32 vCPUs (AMD EPYC)."]}}